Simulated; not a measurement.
{"formula": "Sr4Ru6O18F", "space_group": "I23", "property": "electric field gradients and quadrupole couplings", "method": {"name": "r²SCAN", "program": "dft", "known_error": "In our tests on 74 crystals, none a known magnet or with a U, 83 quadrupole couplings lay typically 10% from the measured ones, but small ones can be far off, and in four salts with nearly degenerate d orbitals Fe's Mössbauer splittings were mostly 1.6 to 3 times too large."}, "notes": ["The gradients are for atoms at rest. Vzz is the tensor's principal value of largest size. A coupling is the size of eQVzz/h, for the isotope's tabulated quadrupole moment Q (Stone, IAEA, INDC(NDS)-0833, 2021). A site's number counts its element's sites in the structure's order.", "The gradients are those of the magnetic state, whose order, uneven filling of the orbitals or slight distortion can give a site a gradient or an asymmetry that the structure's symmetry forbids. Where it makes a site's atoms differ, the largest is given. An NQR line leaves out the hyperfine field of that order, which would split it.", "The remaining notes are on the crystal's structure and ground state.", "Without a U, r²SCAN can turn an insulating oxide or halide with moments into a metal.", "r²SCAN can give a metal moments that are too large, or that the real one lacks, and can choose the wrong order."], "caution": "Some of these results are doubtful; see the notes after them.", "values": {"sites": {"Sr": {"Vzz_1e21_V_per_m2": 5.16, "asymmetry": 0.0, "isotope": "87Sr", "quadrupole_coupling_size_MHz": 38.1, "highest_NQR_line_MHz": 6.35}, "Ru": {"Vzz_1e21_V_per_m2": -4.33, "asymmetry": 0.15, "isotope": "101Ru", "quadrupole_coupling_size_MHz": 48.1, "highest_NQR_line_MHz": 14.4}, "O1": {"Vzz_1e21_V_per_m2": -8.75, "asymmetry": 0.51, "Vzz_axis": "along ⟨100⟩", "isotope": "17O", "quadrupole_coupling_size_MHz": 5.42, "highest_NQR_line_MHz": 1.55}, "O2": {"Vzz_1e21_V_per_m2": 7.47, "asymmetry": 0.3, "Vzz_axis": "at 20° to its shortest bond (to Ru)", "isotope": "17O", "quadrupole_coupling_size_MHz": 4.62, "highest_NQR_line_MHz": 1.36}, "F": {"Vzz_1e21_V_per_m2": 0.0}}}, "structure": {"cell": {"a": 9.125}, "sites": [["Sr", "8c", 0.1646, 0.1646, 0.1646], ["Ru", "12e", 0.1394, 0.5, 0], ["O", "12d", 0.3353, 0, 0], ["O", "24f", 0.0114, 0.2894, 0.6481], ["F", "2a", 0, 0, 0]], "relaxed_in": "r²SCAN", "starting_structure": "a guess, made by putting other elements into another crystal's structure, and relaxing or resizing it with learned potentials"}, "ground_state": {"method": "r²SCAN", "program": "dft", "energy_above_hull_meV_per_atom": 4, "magnetic_order": "antiferromagnetic", "kind_of_order_is_decided_in_this_method": false}, "notes_on_the_results": {"notes": ["By Löwdin's projections, O1's p orbital along the axis of Vzz holds 1.74 electrons, and the two across it 1.54 each on average; O2's p orbital along the axis of Vzz holds 1.50 electrons, and the two across it 1.68 each on average. These counts move charge from anions to cations, so they compare only between sites with like neighbours, and to about 0.03 electron. In our tests such counts followed large changes of a gradient, but not always those of about 10%.", "At Sr and Ru, a coarser mesh of k-points may change the gradient by up to a quarter, or by 0.04 × 10²¹ V/m² where it is small.", "The remaining notes are on the crystal's structure and ground state.", "The magnetic order is undecided, since the lowest states are too close to rank with confidence.", "The ground state's Fermi level lies about 0.2 eV above a gap of about 0.4 eV, with 2 electrons between them for every 58 atoms.", "The ground state leaves out spin–orbit coupling, which is strong on Ru, and can change or remove the moments, and with them the order and any gap."]}, "run_times": {"this_property": ["r²SCAN single point with electric field gradients, 2 runs (58 atoms, spin-polarised): 74 s (5×5×5 k-mesh) and 1.9 min (128 k-points) on 16 vCPUs (AMD EPYC).", "r²SCAN single point (58 atoms, 128 k-points, spin-polarised): 2.5 min on 16 vCPUs (AMD EPYC).", "Together these used 90 vCPU-minutes."]}}